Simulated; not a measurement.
{"step": "CH3C(O)CHC(CH2)O* → CH3CCHC(CH2)O* + O*", "face": "CoAl(110)", "about": "Part of a network of reactions for the thermal atomic layer deposition of CoAl on itself. The slab was cut from the crystal at rev-vdW-DF2's lattice (a = 2.839 Å), and is 6.2 Å thick, with its lowest 50% of atoms held and Al and Co outermost. It's the face that NiAl and RhAl have lowest in rev-vdW-DF2, and its surface energy is 5% above that of CoAl's own lowest, (210), at the middle of the film's range of chemical potentials. In rev-vdW-DF2's tests of this slab with Cl, CO and an adatom, a finer k-mesh than the energies' moved an energy of adsorption by up to 0.02 eV (0.8%), a wider cell (where the site was the same) by 0.006 eV (0.3%), and more held layers by 0.04 eV (1.9%), where the percentages are of those energies' mean size. The clean slab has no moment in rev-vdW-DF2, but r²SCAN+rVV10 has a magnetic state that is 41 meV an atom lower, which isn't used.", "method": "Plane-wave PAW DFT in our DFT code. rev-vdW-DF2 made the structures and vibrations, from starts that learned potentials proposed, and r²SCAN+rVV10, optB88-vdW and RPBE are single points on those structures. optB88-vdW is close kin to rev-vdW-DF2, so their agreement shows little, and RPBE has no dispersion, so it binds large fragments too weakly. A star marks what is adsorbed. Each fragment is alone in its cell on a clean face, where a film that grows is crowded and rough. Energies are electronic, with no zero-point energy unless they say so. The slab is Al32Co32, with its lowest 32 atoms held, in a cell of 0.91 nm² by 22.5 Å, with a dipole correction. Its k-mesh is 2×2 shifted for structures and 3×3 shifted for energies, which are extrapolated from a Gaussian smearing of 0.2 eV. Each energy had a search for lower electronic states. rev-vdW-DF2's also tested for a magnet, and the other methods have spin only where it found one. Wavenumbers are with the slab held still, so by the reduced mass the stretch of a bond to one of its atoms is too low, by up to about half where that atom is much the lighter. Reactants and products are each at their lowest found, and apart, from runs that aren't among those timed here. Atoms count as bonded within 1.22 times the sum of their covalent radii plus 0.1 Å, and hollows of different stacking aren't told apart.", "search": "The learned potential PET-MAD began 18 scans and 40 guesses with the bonds half made, and refined the lowest, which it also tried at 24 other places. Another learned potential climbed from 32 copies of the lowest tops. DFT tried 3 of the lowest paths, and a lower one may exist. Moves between sites and conformers are taken to be faster than the step. One calculator jumped between all these structures, which is the likely cause of any warning on its trajectory's energy.", "known_errors": ["Against 15 barriers of small molecules on Ru, Rh, Ir and NiAl, derived from measurements (three are those of functionals that match molecular beams, one of them RPBE), the mean absolute error was 0.41 eV (46% of the mean size) in rev-vdW-DF2, 0.50 (55%) in r²SCAN+rVV10, 0.35 (39%) in optB88-vdW and 0.16 (18%) in RPBE. On average rev-vdW-DF2 put the 7 from the gas 0.56 eV (77%) too low, the 5 splittings on the surface 0.29 eV (31%) too low and the 3 recombinations 0.28 eV (22%) too high. In rev-vdW-DF2, 29 differences between them of over 0.2 eV (0.87 on average) were 58% off, and 86% had the right sign. So rev-vdW-DF2 missed our pass mark (0.2 eV and 25%, with differences under 50% off and 85% right in sign). RPBE met it. Trends between faces are barely tested. No measured case had a halogen, a precursor or a large ligand, or was on Mo or a silicide.", "A random 162 steps were searched again on PET-MAD alone, about three times as hard and from another seed. In rev-vdW-DF2 its top was over 0.1 eV lower (about 14% of a typical barrier) in 24, and that much higher in 11. Only 10 of the lower ones were converged saddles that lead to the products, and those were at most 0.5 eV lower.", "As a test of the program alone, VASP made r²SCAN+rVV10 single points on the same structures for 1099 steps of smaller fragments without spin. Its barriers differed from our DFT code's by a mean 0.004 eV (0.6% of their mean size), and by at most 0.03."], "outcome": "The top is a saddle that was converged on DFT's forces, with a negative curvature along its mode. DFT relaxations from its two sides gave the structures before and after it. Those could stop at 0.05 eV/Å, so either may be a shelf and no true minimum.", "top_above_the_reactants_eV": {"rev-vdW-DF2": 0.77, "r²SCAN+rVV10": 0.78, "optB88-vdW": 0.71, "RPBE": 0.93, "range": "0.22 eV, 28% of their mean size (0.07 eV without RPBE)"}, "reaction_energy_eV": {"rev-vdW-DF2": -0.26, "r²SCAN+rVV10": -0.47, "optB88-vdW": -0.35, "RPBE": -0.2, "range": "0.27 eV, 84% of their mean size (0.21 eV without RPBE)", "signs": "agree"}, "rates": {"about": "By transition-state theory, at kT/h over the highest in free energy of the top and the two sides, with no tunnelling, diffusion or count of equivalent paths. Where two fragments meet, a constant is per site, and is to be multiplied by both coverages. The adsorbate's atoms vibrate harmonically on a rigid slab, with imaginary modes and those under 50 cm⁻¹ raised to that, which understates the entropy of what is loosely bound.", "°C": [200, 300, 400], "forward": {"rev-vdW-DF2_zero_point_change_to_the_top_eV": -0.09, "rev-vdW-DF2_prefactor_over_the_top_at_300_°C_per_s": "8.2e+12", "log10_rate_constant_per_s": {"rev-vdW-DF2": [5.6, 6.9, 7.9], "r²SCAN+rVV10": [5.4, 6.8, 7.7], "optB88-vdW": [6.2, 7.4, 8.3], "RPBE": [3.9, 5.5, 6.7], "range": [2.3, 1.9, 1.6], "range_without_RPBE": [0.8, 0.6, 0.6]}}, "backward": {"rev-vdW-DF2_zero_point_change_to_the_top_eV": -0.04, "rev-vdW-DF2_prefactor_over_the_top_at_300_°C_per_s": "4.8e+12", "log10_rate_constant_per_s": {"rev-vdW-DF2": [2.1, 4.0, 5.3], "r²SCAN+rVV10": [-0.3, 2.0, 3.6], "optB88-vdW": [1.7, 3.6, 5.0], "RPBE": [1.0, 3.1, 4.6], "range": [2.4, 2.0, 1.7], "range_without_RPBE": [2.4, 2.0, 1.7]}}}, "in_rev-vdW-DF2": {"apart": {"CH3C(O)CHC(CH2)O*": "C to 1 Co (×2); C to 1 Al and 1 Co (×2); O to 1 Al; O to 1 Al and 1 Co", "CH3CCHC(CH2)O*": "C to 1 Co; C to 1 Al and 1 Co (×2); O to 1 Al and 1 Co; C to 1 Al", "O*": "O to 2 Al and 1 Co"}, "along_the_path": {"before": {"eV_against_the_top_on_the_structures_mesh": -0.41, "parting_C8–O13_Å": 1.41, "bonded": "C to 1 Co (×3); C to 1 Al and 1 Co; O to 2 Al; O to 2 Al and 1 Co"}, "top": {"eV_against_the_top_on_the_structures_mesh": 0.0, "parting_C8–O13_Å": 1.95, "bonded": "C to 1 Co (×3); C to 1 Al and 1 Co; O to 2 Al; O to 2 Al and 1 Co"}, "after": {"eV_against_the_top_on_the_structures_mesh": -0.87, "parting_C8–O13_Å": 2.97, "bonded": "C to 1 Co (×3); C to 1 Al and 1 Co; O to 2 Al; O to 2 Al and 1 Co"}}, "at_the_top": {"bonds_to_the_slab_Å": {"C1–Co(s)": [2.11], "C4–Co(s)": [2.01], "C4–Al(s)": [2.46], "O5–Al(s)": [1.97, 2.0], "C6–Co(s)": [2.1], "C8–Co(s)": [1.88], "O13–Al(s)": [1.86, 1.86], "O13–Co(s)": [2.06]}, "own_bonds_Å": {"C1–C4": 1.48, "C4–O5": 1.41, "C4–C6": 1.42, "C6–C8": 1.47, "C8–C9": 1.49}, "bader_charge_e": -2.69, "bader_charges_e": {"C1": -0.2, "C4": 0.32, "O5": -1.36, "C6": -0.15, "C8": -0.12, "C9": 0.03, "O13": -1.36}, "work_function_eV": {"clean": 5.0, "with_it": 4.24}, "d_band_centre_of_the_bonded_atoms_when_clean_eV": -0.72, "largest_move_of_a_slab_atom_Å": 0.23, "wavenumbers_cm-1": "284i 125 135 154 217 224 243 307 328 338 386 411 459 473 505 554 599 638 777 841 898 952 960 1002 1058 1120 1165 1227 1332 1375 1397 1405 1413 2903 2951 2959 2973 3006 3013", "structure_Å": "C1 0.00 0.00 1.87; H2 -0.95 0.04 2.42; H3 0.70 -0.67 2.39; C4 0.57 1.34 1.63; O5 -0.37 2.37 1.41; C6 1.94 1.70 1.83; H7 2.52 1.03 2.48; C8 2.42 3.08 1.70; C9 2.69 3.90 2.92; H10 3.33 4.76 2.71; H11 3.12 3.29 3.73; H12 1.72 4.29 3.28; O13 4.22 2.66 1.10; Co(s) -0.25 -0.90 -0.02; Al(s) -1.21 1.37 -0.07; Co(s) 1.49 1.18 -0.15; Al(s) 0.38 3.65 0.07; Co(s) 2.80 3.56 -0.08; Al(s) 3.88 1.19 0.00; Al(s) 5.38 3.64 0.02"}}, "doubts": ["Some of these results are doubtful; see the notes after them."], "notes_on_the_results": {"doubts": ["The top had the program's warning on its electronic state: unconfirmed nonmagnetic state."]}, "run_times": ["a search for a fragment's poses with the learned potential PET-MAD (77 atoms): 728 s on 16 vCPUs (AMD EPYC).", "a search for a step's saddles with the learned potential PET-MAD (77 atoms): 303 s on 16 vCPUs (AMD EPYC).", "rev-vdW-DF2 search for a saddle and its ends in our DFT code, with the learned potential PET-MAD choosing the steps (77 atoms): 538 s on 16 vCPUs (AMD EPYC).", "rev-vdW-DF2 relaxation of a slab in our DFT code (64 atoms): 17 s on 16 vCPUs (AMD EPYC).", "rev-vdW-DF2 single point on a slab in our DFT code, with a search for lower electronic states, 3 runs (64 to 77 atoms): 11 to 1,215 s each on 16 vCPUs (AMD EPYC, Intel Xeon).", "r²SCAN+rVV10 single point on a slab in our DFT code, with a search for lower electronic states, 2 runs (64 to 77 atoms): 62 to 80 s each on 16 vCPUs (AMD EPYC).", "optB88-vdW single point on a slab in our DFT code, with a search for lower electronic states, 2 runs (64 to 77 atoms): 23 to 32 s each on 16 vCPUs (AMD EPYC).", "RPBE single point on a slab in our DFT code, with a search for lower electronic states, 2 runs (64 to 77 atoms): 15 to 65 s each on 16 vCPUs (AMD EPYC, Intel Xeon).", "searches for saddles and their ends with a learned potential, and not DFT (77 atoms): 19 s on one shared H100.", "rev-vdW-DF2 force constants of an adsorbate by finite differences in our DFT code, 3 runs (77 atoms): 200 to 260 s each on 16 vCPUs (AMD EPYC)."]}